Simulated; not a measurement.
{"formula": "BaMgZn2F8", "space_group": "P-1", "property": "band gap", "method": {"name": "HSE06, without phonons or spin–orbit coupling, but for the values that name the coupling", "program": "dft"}, "notes": ["Coordinates of k are in the reciprocal axes of the conventional cell."], "values": {"band_gap_eV": 6.81, "gap_type": "indirect", "valence_top_at": "zone-boundary point k = (0, 0.5, 0)", "conduction_bottom_at": "Γ", "least_direct_gap_eV": 7.24, "least_direct_gap_at": "Γ", "band_gap_with_spin_orbit_eV": 6.81}, "structure": {"cell": {"a": 4.52, "b": 4.879, "c": 7.727, "alpha": 94.3, "beta": 92.53, "gamma": 93.65}, "sites": [["Ba", "1a", 0, 0, 0], ["Mg", "1b", 0, 0, 0.5], ["Zn", "2i", 0.4742, 0.5419, 0.6881], ["F", "2i", 0.1463, 0.2304, 0.3188], ["F", "2i", 0.1914, 0.2309, 0.7086], ["F", "2i", 0.3257, 0.7304, 0.4844], ["F", "2i", 0.4443, 0.7246, 0.9149]], "relaxed_in": "r²SCAN", "starting_structure": "a calculated one from the Alexandria database"}, "ground_state": {"method": "r²SCAN", "program": "dft", "energy_above_hull_meV_per_atom": 97, "band_gap_eV": 5.11, "magnetic_order": "none"}, "notes_on_the_results": {"notes": ["Spin–orbit coupling doesn't change the gap in r²SCAN on this structure, and so is taken not to change HSE06's."], "on_the_method": {"known_error": "In our tests on 19 halides to which it gave over 6 eV, HSE06 was 2 eV narrower than the measured gap on average."}}, "run_times": {"this_property": ["HSE06 single point with band energies (12 atoms, 32 k-points, bands at 1 k-point): 13 s on 16 vCPUs (AMD EPYC).", "r²SCAN+SOC single point with band energies (12 atoms, 60 k-points, with a search for the band edges over many further k-points): 17 s on 16 vCPUs (AMD EPYC).", "Together these used 8.0 vCPU-minutes.", "Of these, the runs added for a study of the band edges with spin–orbit coupling (methods run: r²SCAN+SOC) used 4.5 vCPU-minutes.", "A calculation may also rest on runs that weren't added for it."]}}